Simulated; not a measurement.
{"formula": "LaRhH4", "space_group": "Immm", "property": "refractive index and optical absorption", "method": {"name": "r²SCAN by independent particles, moved to HSE06's gap, without excitons, local fields, phonons or spin–orbit coupling", "program": "dft", "known_error": "In our tests on 54 crystals with direct gaps over 1.2 eV, it missed the refractive index measured below the gap by 3% on average, while Abbe numbers were about a quarter too high, and absorption near the edge was often only half the measured."}, "notes": ["r²SCAN misplaces the f levels of La, so the transitions from or to them are unreliable.", "The onsets share the error of HSE06's gap. In our tests on 13 compounds of Ru, Rh or Os without moments, to which it gave under 2.3 eV, HSE06's gap was always wider than the measured one, by 0.35 eV on average.", "Coordinates of k are in the reciprocal axes of the conventional cell."], "values": {"refractive_index_at_long_wavelengths": 3.1, "electronic_permittivity": 9.61, "refractive_index_at_589_nm": 3.03, "refractive_index_at_589_nm_by_polarisation": {"along a": 2.94, "along b": 3.44, "along c": 2.96}, "birefringence_at_long_wavelengths": 0.929, "birefringence_at_589_nm": 0.497, "abbe_number": null, "onset_of_direct_absorption_at_1_per_μm_eV": 1.19, "onset_above_band_gap_eV": 0.11, "onset_of_direct_absorption_at_10_per_μm_eV": 1.48, "direct_absorption_at_589_nm_per_μm": 14, "efficiency_of_an_ideal_solar_cell_0.5_μm_thick_by_direct_absorption_percent": 29.2}, "structure": {"cell": {"a": 4.13, "b": 4.635, "c": 6.894}, "sites": [["La", "2a", 0, 0, 0], ["Rh", "2c", 0.5, 0.5, 0], ["H", "8l", 0, 0.2575, 0.3336]], "relaxed_in": "r²SCAN", "starting_structure": "a calculated one from the Alexandria database"}, "ground_state": {"method": "r²SCAN", "program": "dft", "energy_above_hull_meV_per_atom": 0, "magnetic_order": "none"}, "notes_on_the_results": {"notes": ["Every transition is moved up by 0.38 eV, which makes the least direct gap 1.19 eV, as in HSE06. The band gap in HSE06 is 1.08 eV, and without phonons nothing is absorbed between the two.", "The transition across r²SCAN's least direct gap, at a point near k = (0.55, 0, 0), is allowed: its Kane energy 2|p|²/m is 2.66 eV, as a mean over polarisations (8.0 along a, 0.00 along b and 0.00 along c).", "Some polarisation reaches 1 per μm at 1.19 eV, and at 1.89 eV all of them do, a spread of 0.71 eV. By axis, it is first reached at 1.19 eV along a, 1.64 eV along b and 1.89 eV along c.", "Up to 8 eV, the mean ε₂, smoothed by 0.1 eV, has peaks of 5.7 at 1.6 eV and 9.7 at 4.3 eV.", "Light of 589 nm lies above the direct gap, so the index there is the real part of a complex one, which we haven't tested and which can change fast with the wavelength. The mean index doesn't rise from 656 nm to 486, where it is 3.04 and 3.01, so it has no Abbe number.", "Sunlight (AM1.5G) offers 44.5 mA/cm² above the band gap of 1.08 eV, of which a film 500 nm thick on a mirror, with no reflection at its front, absorbs 40.3 by direct transitions. With only the radiative loss of a perfect absorber with that gap, a film's efficiency would be 29.2%.", "The remaining notes are on the crystal's structure and ground state.", "At its size, the gap in r²SCAN is typically 20 to 40% too narrow, by our tests, and can be under half the real one."]}, "run_times": {"this_property": ["HSE06 single point with band energies (6 atoms, 245 k-points, bands at 4 k-points): 16 s on 16 vCPUs (Intel Xeon).", "HSE06 single point (6 atoms, 245 k-points): 13 s on 16 vCPUs (Intel Xeon).", "r²SCAN single point with independent-particle optics (6 atoms, 480 k-points, 240-point k-mesh for the optics, 50 bands, k·p interpolation between the k-points): 41 s on 4 vCPUs (Intel Xeon).", "r²SCAN single point with independent-particle optics (6 atoms, 480 k-points, 1 k-point for the optics, 26 empty bands): 11 s on 4 vCPUs (Intel Xeon).", "Together these used 11 vCPU-minutes."]}}